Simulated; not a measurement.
{"property": "XPS core-level shifts at a defect", "host": "zinc-blende ZnSe", "formula": "ZnSe", "space_group": "F-43m", "defect": "Li on a site of Zn next to Li on a site of Zn", "symbol": "Li_Zn–Li_Zn(0)", "charge": 0, "series": ["Core-level shifts of Li in zinc-blende ZnSe", "Core-level shifts of the host's atoms around a guest on a site of Zn next to Li on a site of Zn in zinc-blende ZnSe"], "method": "Every value is calculated by DFT, and not measured, in the plane-wave PAW program VASP 6.6.1. The cell has 216 sites, on a lattice from r²SCAN in our DFT code, with one mean-value k-point, a cutoff of 320 eV, a finer grid for the density than usual and the PAW files Li_GW, Se_GW and Zn. The start is the lowest state of this charge in an earlier search of many sites, shapes and spins, in r²SCAN and HSE06. Its relaxation is in the meta-GGA r²SCAN, as a closed shell. That state's bonds, charges and core levels are used to choose at most three atoms, within 5.5 Å of the defect. On that structure, r²SCAN, the screened hybrid HSE06 and the GGA PBEsol give each one's binding energy as the difference of two total energies (ΔSCF), without and with a whole core hole. Its electron leaves the cell, the valence electrons relax, and the atoms and the other core electrons are held. The hole has no spin, and there is no spin–orbit coupling. Such an energy holds a constant of the PAW file, so only its shift is given, from a reference in the same supercell. Our own code aligns each cell with the perfect one by its far atoms' core levels, and takes out the potential of a charged defect's images, as Kumagai and Oba's point charges (Phys. Rev. B 89, 195205) in the crystal's calculated static permittivity. Bader charges are from critic2, with the smooth valence density summed in the whole density's basins, so they can differ from all-electron ones. The warm-ups start from neutral atoms' density, which in a charged cell draws a harmless warning from VASP's mixer (BRMIX).", "definitions": "A positive shift is to a higher binding energy. It's that between two peaks of one sample, with one Fermi level, in the limit of few defects. A defect that moves the Fermi level also moves all the peaks together, which isn't counted. A charged defect's own potential is counted, with no screening by free carriers or by a nearby defect of the other sign. The initial-state part is from the Kohn–Sham core level in the ground state, and the screening part is the rest, which is negative where the electrons screen the hole better than at the reference. The final state is the one that an SCF with a closed shell reached, and there are no satellites, widths or intensities. Few atoms lie beside a dilute defect, so a shift doesn't show that its peak could be seen. A small v is a vacancy.", "lab_check": "This method missed its lab check, whose mark was a mean miss of 25%. On 36 shifts of a host's atom with one or two known bonds changed, r²SCAN's mean miss was 0.63 eV, or 56% of the measured shifts' mean size (59% in HSE06 and 52% in PBEsol). Of the 34 that were measured at 0.3 eV or more, it gave 33 the right sign and 1 almost no shift, but it gave the smaller shift of Si–H in silicon the wrong sign. All are lines of O, C, Si, Ge or As, so no metal's line was checked, and none was measured at a lone defect in a bulk crystal. They are of the same bond at a surface, at an interface or in a film, where its strain, screening and charge differ. Our shift was too large in 13 of the 14 where our defect was charged (mostly O–H), and too small in 15 of the 22 where it was neutral. On 6 shifts between two forms of a guest, mostly in heavily doped or implanted samples, r²SCAN's mean miss was 2.55 eV (89%), with every sign right. Most of that miss is from two shifts in SiO₂ between forms of opposite charge, which it made about 2.5 times too large.", "known_error": "In our tests in r²SCAN, a cell about twice as large moved 35 shifts at 16 charged defects by a mean 0.02 eV (1.5% of their mean size) and at most 0.08, and 12 shifts at 6 neutral ones by a mean 0.04 eV (6%) and at most 0.15, at a deep defect in silicon. A cutoff of 600 eV with harder PAW files for the light elements moved 20 shifts by a mean 0.01 eV (0.7%). Like atoms' core levels in the perfect cells differ by up to 0.04 eV, and mostly by under 0.01, so a shift of under 0.1 eV means little. Searching 61 defects again, with three times the random moves, found a lower state at 7 of their 183 stable charges (4%).", "lines": [{"line": "Li 1s", "atom": "Li1", "which": "the defect's own Li", "neighbours_in_r²SCAN": "3 Se at 2.43 to 2.45 Å", "Bader_charge_in_r²SCAN_e": 0.85, "against": "the line of Li_Zn(-1) in the same crystal", "shift_eV": {"r²SCAN": 1.09, "HSE06": 1.13, "PBEsol": 1.06}, "agreement_between_methods": "The three methods agree on the sign. They span 0.07 eV, or 6% of their mean size.", "parts_in_r²SCAN_eV": {"initial_state": 0.95, "screening": 0.14}, "alignment_and_images_included_in_r²SCAN_eV": 0.22, "reference_sites_in_r²SCAN": [{"neighbours": "4 Se at 2.47 Å", "Bader_charge_e": 0.84}]}, {"line": "Li 1s", "atom": "Li2", "which": "the defect's own Li", "neighbours_in_r²SCAN": "4 Se at 2.37 to 2.52 Å", "Bader_charge_in_r²SCAN_e": 0.84, "against": "the line of Li_Zn(-1) in the same crystal", "shift_eV": {"r²SCAN": 0.72, "HSE06": 0.77, "PBEsol": 0.66}, "agreement_between_methods": "The three methods agree on the sign. They span 0.11 eV, or 15% of their mean size.", "parts_in_r²SCAN_eV": {"initial_state": 0.74, "screening": -0.02}, "alignment_and_images_included_in_r²SCAN_eV": 0.22, "reference_sites_in_r²SCAN": [{"neighbours": "4 Se at 2.47 Å", "Bader_charge_e": 0.84}]}, {"line": "Se 3d", "atom": "Se9", "which": "the Se whose bonds the defect changes most, or one of several such, which is on or near a site of its own, 2.5 Å from the nearest part of the defect", "neighbours_in_r²SCAN": "1 Se at 2.45 Å, 1 Li at 2.52 Å and 2 Zn at 2.52 Å", "Bader_charge_in_r²SCAN_e": -0.5, "against": "the line of Se in the perfect crystal", "note": "With the hole the lowest empty level lies only 0.15 eV in r²SCAN above the highest filled one, at this k-point, and the far atoms feel only part of the charge that they do of a hole in the perfect crystal (51% in r²SCAN and 70% in HSE06). So some charge may have fallen towards that hole, or another final state may lie close by, and this shift is less sure.", "shift_eV": {"r²SCAN": 0.64, "HSE06": 0.84}, "no_value": {"PBEsol": "With the core hole, the far atoms feel about half of the usual charge or less, by a rough test of ours. So unless a filled defect level is only polarised, the valence band may have given the defect much of an electron, leaving a hole spread over the cell, whose energy this cell can't give."}, "agreement_between_methods": "The two methods agree on the sign. They span 0.20 eV, or 27% of their mean size.", "parts_in_r²SCAN_eV": {"initial_state": 0.92, "screening": -0.28}, "alignment_and_images_included_in_r²SCAN_eV": -0.04, "reference_sites_in_r²SCAN": [{"neighbours": "4 Zn at 2.45 Å", "Bader_charge_e": -0.8}]}], "structure_in_r²SCAN": {"shape": "One Li lies on a 4-fold site of Zn, with 3 Se at 2.43 to 2.45 Å. One Li lies 0.51 Å from a 4-fold site of Zn, with 4 Se at 2.37 to 2.52 Å. Those two atoms are 4.01 Å apart. Of the host's other atoms, these have drawn together: Se–Se from 4.01 to 2.45 Å. Of the host's other atoms, these have drawn apart: Zn–Se from 2.45 to 3.79 Å.", "largest_force_eV_per_Å": 0.02, "triplet_above_the_closed_shell_at_this_structure_and_k_point_eV": 1.68, "nearest_and_most_shifted_atoms": {"columns": "atom, x, y and z (Å from the defect's middle), Bader charge (e), and initial-state shift (eV; Li 1s, Se 3d and Zn 2p) from its own site in the perfect crystal, or for one of the defect's own atoms from its reference", "rows": ["Li1 1.410 0.196 1.410 +0.85 +0.95", "Li2 -1.410 -0.195 -1.410 +0.84 +0.74", "Se3 0.068 -1.220 -2.952 -0.94 -0.58", "Se4 -2.953 -1.218 0.069 -0.94 -0.58", "Se5 2.788 -1.126 -0.090 -0.93 -0.56", "Se6 -0.090 -1.125 2.789 -0.93 -0.56", "Se7 2.761 1.732 2.763 -0.92 -0.46", "Se8 -0.574 2.018 -0.573 -0.53 +0.88", "Se9 -2.304 1.982 -2.303 -0.50 +0.92", "Zn10 1.443 -2.576 -1.485 +0.80 -0.27", "Zn11 -1.486 -2.575 1.444 +0.80 -0.27", "Zn12 -1.380 -2.603 -4.266 +0.80 -0.06", "Zn13 -4.268 -2.602 -1.378 +0.80 -0.06", "Zn14 4.182 -2.490 1.341 +0.80 -0.18", "Zn15 1.339 -2.491 4.184 +0.80 -0.18", "Zn16 4.172 0.345 4.175 +0.80 -0.14", "Zn17 -4.572 -0.046 -4.570 +0.76 +0.63"]}, "references": {"Li_Zn(-1)": "One Li lies on a 4-fold site of Zn, with 4 Se at 2.47 Å."}, "primitive_cell_Å": ["2.8333 -2.8333 0.0000", "-2.8333 0.0000 -2.8333", "2.8333 2.8333 0.0000"], "supercell_matrix": [[-3, 0, 3], [-3, 0, -3], [-3, -6, -3]], "nearest_image_Å": 17}, "run_times": ["r²SCAN relaxation in VASP, with core levels and a triplet's single point, 2 runs (216 atoms): 2,690 to 2,790 s each on 16 vCPUs (AMD EPYC).", "r²SCAN relaxation of the perfect cell in VASP, with core levels (216 atoms): 1,270 s on 16 vCPUs (AMD EPYC).", "r²SCAN single point in VASP, and its Bader charges in critic2, 3 runs (216 atoms): 962 to 1,442 s each on 16 vCPUs (AMD EPYC, Intel Xeon).", "r²SCAN single points without a core hole and with each, in VASP, from a semilocal warm-up, 3 runs (216 atoms): 1,395 to 3,895 s each on 16 vCPUs (AMD EPYC, Intel Xeon).", "HSE06 single point without a core hole, in VASP, from a semilocal warm-up, 3 runs (216 atoms): 5,052 to 6,090 s each on 16 vCPUs (Intel Xeon).", "HSE06 single point with a core hole, in VASP, from a semilocal warm-up, 5 runs (216 atoms): 3,922 to 7,164 s each on 16 vCPUs (AMD EPYC, Intel Xeon).", "PBEsol single points without a core hole and with each, in VASP, from a semilocal warm-up, 3 runs (216 atoms): 960 to 1,223 s each on 16 vCPUs (AMD EPYC, Intel Xeon).", "PBEsol single point without a core hole, in VASP, from a semilocal warm-up (216 atoms): 450 s on 16 vCPUs (AMD EPYC)."]}